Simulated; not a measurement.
{"formula": "C6H2ClLi2N9", "space_group": "P1", "property": "refractive index and optical absorption", "method": {"name": "r²SCAN+rVV10 by independent particles, moved to HSE06's gap, without excitons, local fields, phonons or spin–orbit coupling", "program": "dft", "known_error": "In our tests on 54 crystals with direct gaps over 1.2 eV, it missed the refractive index measured below the gap by 3% on average, while Abbe numbers were about a quarter too high, and absorption near the edge was often only half the measured."}, "notes": ["The onsets share the error of HSE06's gap. In our tests on 150 semiconductors to which it gave 1 to 4 eV, HSE06 missed the measured gap by 0.3 eV on average, and was up to about 1 eV too narrow in ionic ones.", "Coordinates of k are in the reciprocal axes of the conventional cell.", "The remaining notes are on the crystal's structure and ground state.", "The gap in r²SCAN+rVV10 is typically 20 to 30% too narrow, by our tests."], "values": {"refractive_index_at_long_wavelengths": 1.95, "electronic_permittivity": 3.81, "refractive_index_at_589_nm": 2.04, "refractive_index_at_589_nm_by_polarisation": {"perpendicular to the bc plane": 1.58, "at 25° from c": 2.19, "at 55° from b": 2.28}, "birefringence_at_long_wavelengths": 0.597, "birefringence_at_589_nm": 0.703, "abbe_number": 14, "onset_of_direct_absorption_at_1_per_μm_eV": 3.85, "onset_above_band_gap_eV": 0.02, "onset_of_direct_absorption_at_10_per_μm_eV": 3.92, "direct_absorption_at_589_nm_per_μm": 0, "efficiency_of_an_ideal_solar_cell_0.5_μm_thick_by_direct_absorption_percent": 0.2}, "structure": {"cell": {"a": 6.6, "b": 8.559, "c": 8.559, "alpha": 60.34, "beta": 86.47, "gamma": 88.46}, "sites": [["Li", "1a", 0, 0, 0], ["Li", "1a", -0.0153, 0.1014, 0.356], ["Li", "1a", 0.4848, 0.8412, 0.25], ["Li", "1a", 0.4982, 0.304, 0.1289], ["C", "1a", 0.4645, 0.4294, 0.5953], ["C", "1a", 0.4634, 0.5969, 0.7672], ["C", "1a", 0.4681, 0.2296, 0.5004], ["C", "1a", 0.4683, 0.8907, 0.6732], ["C", "1a", 0.4761, 0.5291, 0.2944], ["C", "1a", 0.4756, 0.6962, 0.9707], ["C", "1a", 0.9678, 0.5643, 0.4821], ["C", "1a", 0.9653, 0.7361, 0.6498], ["C", "1a", 0.973, 0.4697, 0.2824], ["C", "1a", 0.9738, 0.6434, 0.943], ["C", "1a", 0.9749, 0.2662, 0.5845], ["C", "1a", 0.9742, 0.9427, 0.7435], ["N", "1a", 0.4619, 0.2551, 0.6399], ["N", "1a", 0.4573, 0.4491, 0.7449], ["N", "1a", 0.4646, 0.0594, 0.5238], ["N", "1a", 0.462, 0.761, 0.6265], ["N", "1a", 0.472, 0.5688, 0.431], ["N", "1a", 0.4761, 0.3589, 0.3247], ["N", "1a", 0.4703, 0.5547, 0.9408], ["N", "1a", 0.4761, 0.8694, 0.8352], ["N", "1a", 0.4802, 0.6804, 0.1344], ["N", "1a", 0.9608, 0.7134, 0.5027], ["N", "1a", 0.9693, 0.6107, 0.3061], ["N", "1a", 0.9676, 0.5971, 0.814], ["N", "1a", 0.9719, 0.4024, 0.6222], ["N", "1a", 0.967, 0.9109, 0.6048], ["N", "1a", 0.9742, 0.4929, 0.1113], ["N", "1a", 0.9791, 0.8074, 0.9188], ["N", "1a", 0.9787, 0.1037, 0.7323], ["N", "1a", 0.9748, 0.2956, 0.413], ["H", "1a", 0.4406, 0.328, 0.8585], ["H", "1a", 0.4613, 0.053, 0.409], ["H", "1a", 0.9455, 0.8279, 0.3841], ["H", "1a", 0.9762, 0.3797, 0.1014], ["Cl", "1a", 0.2447, 0.092, 0.1549], ["Cl", "1a", 0.7444, 0.0771, 0.1712]], "relaxed_in": "r²SCAN+rVV10", "starting_structure": "a calculated one from the Materials Project"}, "ground_state": {"method": "r²SCAN+rVV10", "program": "dft", "energy_above_hull_meV_per_atom": 42, "magnetic_order": "none"}, "notes_on_the_results": {"notes": ["Every transition is moved up by 0.74 eV, which makes the least direct gap 3.85 eV, as in HSE06. The band gap in HSE06 is 3.83 eV, and without phonons nothing is absorbed between the two.", "The transition across r²SCAN+rVV10's least direct gap, at a point near k = (0.01, −0.26, 0.29), is weak: its Kane energy 2|p|²/m is 1.00 eV, as a mean over polarisations. The first transition at that point whose mean Kane energy is 1 eV or more lies 0.63 eV higher. But absorption is strong just above that gap, so the transition across the least direct gap doesn't describe the edge.", "Some polarisation reaches 1 per μm at 3.85 eV, and at 4.02 eV all of them do, a spread of 0.17 eV. The first polarisation lies at 58° from b and the last perpendicular to the bc plane, 90° apart.", "Up to 11 eV, the mean ε₂, smoothed by 0.1 eV, has peaks of 7.3 at 5.0 eV and 1.3 at 6.9 eV."]}, "run_times": {"this_property": ["HSE06 single point with band energies (40 atoms, 18 k-points, bands at 9 k-points): 57 s on 16 vCPUs (AMD EPYC).", "r²SCAN+rVV10 single point with independent-particle optics (40 atoms, 60 k-points, 184 bands, k·p interpolation between the k-points): 38 s on 16 vCPUs (AMD EPYC).", "r²SCAN+rVV10 single point with independent-particle optics (40 atoms, 60 k-points, 1 k-point for the optics, 57 empty bands): 29 s on 16 vCPUs (AMD EPYC).", "Together these used 33 vCPU-minutes."]}}